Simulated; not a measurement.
{"formula": "LiAg3Ir2O6", "space_group": "C2/m", "property": "optical response and colour of a metal", "method": {"name": "r²SCAN", "program": "dft", "known_error": "In our tests on 21 metals, its reflectance near 633 nm missed the measured one by 4 percentage points in the median, but by 19 to 28 in copper, TiN and AuAl₂, and in an earlier test by 38 in VN."}, "notes": ["The spectrum is that of independent particles, without local fields or spin–orbit coupling. The free electrons' damping isn't calculated, but taken as 0.1 eV. The transitions between bands are smeared by 0.1 eV, and their lifetimes, which would smooth peaks and dips, are left out.", "A reflectance is a flat surface's at normal incidence, and the colour is that of its mirror reflection in daylight. They and ε are means over polarisations. The film is free-standing and has that mean ε, and the sunlight is AM1.5G. The sphere is far smaller than the wavelength, and a value for a range is a mean over photon energy.", "r²SCAN puts the filled d bands of Ag too high, so any transitions from them begin too low, in a true metal by some tenths of an eV. These are the figures of the magnetic order that is given, and can change much with that order. The plasma energy and colour can be far off if the moments are false.", "The remaining notes are on the crystal's structure and ground state.", "Without a U, r²SCAN can turn an insulating oxide or halide with moments into a metal.", "The magnetic orders were compared without spin–orbit coupling, which is strong on Ir, and can change which is lowest.", "r²SCAN can give a metal moments that are too large, or that the real one lacks, and can choose the wrong order."], "values": {"unscreened_plasma_energy_of_free_electrons_eV": null, "polarisation_of_plasmon_and_onset": "none, as they are those of the mean ε", "lowest_plasmon_eV": null, "interband_onset_eV": null, "reflectance_percent": {"450 nm": 33, "550 nm": 30, "633 nm": 29, "650 nm": 28}, "permittivity_at_633_nm": {"ε1": 9.6, "ε2": 4.2}, "interband_ε2": {"0.5 eV": 20, "0.75 eV": 9.4, "1 eV": 4.4, "1.25 eV": 1.5, "1.5 eV": 1.1, "2 eV": 4.5, "3 eV": 6.5, "5 eV": 5.3}, "colour_CIELAB": {"L*": 62, "a*": -1, "b*": -3, "C*": 3}, "sunlight_absorbed_by_an_opaque_piece_percent": 72, "daylight_through_a_10_nm_film_percent": 51, "width_of_hyperbolic_range_eV": 0.0, "absorption_of_a_small_sphere_in_water_um2_per_um3": {"400 to 700 nm": 11, "700 to 1350 nm": 4.7}, "mean_interband_ε2_from_800_to_2500_nm": 6.2}, "structure": {"cell": {"a": 5.301, "b": 9.117, "c": 6.527, "beta": 105.65}, "sites": [["Li", "2a", 0, 0, 0], ["Ag", "2d", 0, 0.5, 0.5], ["Ag", "4h", 0, 0.171, 0.5], ["Ir", "4g", 0, 0.3331, 0], ["O", "4i", 0.4079, 0, 0.1655], ["O", "8j", 0.1228, 0.1769, 0.835]], "relaxed_in": "r²SCAN", "starting_structure": "a measured one from the Crystallography Open Database"}, "ground_state": {"method": "r²SCAN", "program": "dft", "energy_above_hull_meV_per_atom": 24, "magnetic_order": "ferromagnetic"}, "notes_on_the_results": {"notes": ["In this method it is a semimetal, whose few free carriers depend on how the Fermi level is smeared. Their plasma energy comes out about 0.9 eV (1.1 nearly perpendicular to the ab plane, 0.9 at 9° from a and 0.8 along b), which is too rough to count as a value, and the plasmon gets none either.", "Up to 8 eV, the mean ε₂ of the transitions between bands has local peaks of 7.6 at 2.5 eV, 8.1 at 4.6 eV and 5.4 at 6.8 eV. It is already over 1 at 0.3 eV, the lowest energy that is looked at, so no onset is given.", "At 633 nm, depending on the polarisation, the reflectance runs from 26 to 34%, a contrast of 8 points.", "Between 0.5 and 5 eV, a small sphere of it in water absorbs with its most prominent peak at 0.97 eV, where its cross-section for each volume is 12 μm² per μm³ and ε is −0.78 + 5.0i for the polarisation that absorbs most. By 5 eV that cross-section has risen further, to 55. The sphere's plasmon needs ε₁ near −3.5 and a small ε₂.", "From 0.3 eV, the lowest energy that is looked at, to 1.03 eV, ε₁ is negative for one polarisation and positive for another, and that is the widest of several such stretches. But to count as hyperbolic it has to be larger in size than ε₂ in both, and no such range is 0.05 eV wide. Within that stretch it comes nearest at 0.43 eV, where ε is −8.5 + 15i nearly perpendicular to the ab plane and 14 + 26i along b."]}, "run_times": {"this_property": ["r²SCAN single point with independent-particle optics (12 atoms, 768 k-points, 59 empty bands, spin-polarised): 76 min on 16 vCPUs (AMD EPYC)."]}}